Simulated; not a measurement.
{"formula": "Sc4Ga2O", "space_group": "P2_1/m", "property": "relaxed structure and formation energy", "method": {"name": "r²SCAN", "program": "dft", "known_error": "On alloys and other crystals with few anions or none in our tests, it missed measured formation enthalpies by 0.05 eV per atom and volumes by 1.5% on average. Its competing phases and elements may have used any of our builds. Put on one zero, their energies agreed within 0.13 meV per atom in nine of ten, but about one magnetic run in fifty ended in another state."}, "notes": ["A learned potential took the relaxation's first steps, and DFT finished it. No distortion of lower symmetry was looked for, except any that an order of spins or orbitals brings, so the crystal may be unstable against one.", "The hull is built from a list of measured and predicted phases of these elements, in the same method. Most of those were relaxed by a learned potential and then loosely by DFT, which in a few left the potential's cell as it was.", "In our tests the cohesive energies of 22 transition metals missed by 0.4 eV per atom on average, and a compound carries its elements' errors in proportion.", "The states at the Fermi level are averaged over about 0.1 eV.", "A label such as Sc1 counts that element's sites, in the structure's order.", "The formation energy is relative to hcp Sc (ferromagnetic in r²SCAN, unlike the real metal; the moments lower that metal by about 40 meV per Sc atom), α-Ga and O₂ molecules.", "Our list of phases has no other structure of this formula, so none was compared."], "structure": {"cell": {"a": 5.768, "b": 6.206, "c": 8.051, "beta": 110.08}, "sites": [["Sc", "2e", 0.0697, 0.25, 0.3575], ["Sc", "2e", 0.1202, 0.25, 0.939], ["Sc", "4f", 0.4692, 0.5008, 0.7279], ["Ga", "2e", 0.6921, 0.25, 0.0274], ["Ga", "2e", 0.7925, 0.25, 0.5811], ["O", "2e", 0.2872, 0.25, 0.2042]], "relaxed_in": "r²SCAN", "before_relaxation": {"source": "a calculated one from the Alexandria database", "space_group": "P2_1/m", "cell": {"a": 5.812, "b": 6.236, "c": 8.043, "beta": 109.74}, "sites": [["Sc", "2e", 0.0706, 0.25, 0.357], ["Sc", "2e", 0.1243, 0.25, 0.9393], ["Sc", "4f", 0.4652, 0.5001, 0.725], ["Ga", "2e", 0.6937, 0.25, 0.0265], ["Ga", "2e", 0.7955, 0.25, 0.5837], ["O", "2e", 0.2914, 0.25, 0.2047]]}}, "values": {"formation_energy_eV_per_atom": -1.303, "energy_above_hull_meV_per_atom": 83, "cohesive_energy_eV_per_atom": 4.82, "band_gap_eV": 0.0, "states_at_fermi_level_per_eV_per_atom": 0.31, "unenhanced_sommerfeld_coefficient_mJ_per_K2_per_mol_of_atoms": 0.73, "density_g_per_cm3": 4.11, "volume_Å3_per_atom": 19.33, "magnetic_order": "none", "dimensions_of_bonding": 3, "is_polar": false, "nearest_neighbours_Å": {"Sc–O": 2.02, "Sc–Ga": 2.79}, "neighbours": {"Sc1": "1 O at 2.04 Å, 4 Ga (1 at 2.79, 1 at 2.80 and 2 at 3.20 Å) and 7 Sc at 3.33 to 3.48 Å", "Sc2": "1 O at 2.02 Å, 5 Ga at 2.79 to 3.27 Å and 7 Sc at 3.29 to 3.67 Å", "Sc3": "1 O at 2.03 Å, 4 Ga at 2.79 to 2.97 Å and 7 Sc at 3.09 to 3.45 Å", "Ga1": "9 Sc at 2.79 to 3.27 Å", "Ga2": "8 Sc at 2.79 to 3.20 Å", "O": "4 Sc (1 at 2.02, 2 at 2.03 and 1 at 2.04 Å) [OSc₄ tetrahedron, angles 99 to 118°]"}, "shortest_distances_of_other_pairs_Å": {"Ga–Ga": 3.75}, "lowest_mixture_of_other_formulas": [{"formula": "Sc3Ga2", "space_group": "I4/mcm", "share_of_atoms": 0.571, "formation_energy_eV_per_atom": -0.643, "structure_is_from": "the Materials Project"}, {"formula": "Sc3GaO", "space_group": "Pm-3m", "share_of_atoms": 0.286, "formation_energy_eV_per_atom": -1.639, "structure_is_from": "OQMD"}, {"formula": "Sc2O3", "space_group": "Ia-3", "share_of_atoms": 0.143, "formation_energy_eV_per_atom": -3.857, "structure_is_from": "the Materials Project"}], "energy_above_that_mixture_meV_per_atom": 83}, "notes_on_the_results": {"notes": ["No lower state came from starting with parallel or opposed spins. The relaxation ended with a net 0.38 μB in its cell of 14 atoms, which counts as only a trace, so the final run had no spin."]}, "run_times": {"relaxation_and_ground_state": ["The learned potential PET-MAD, first guess at the structure, which DFT may not use (14 atoms): 11 s on 4 vCPUs (AMD EPYC).", "r²SCAN single point, 3 runs (14 atoms): from 15 s (120 k-points, light settings) to 29 s (36 k-points, spin-polarised) on 4 vCPUs (AMD EPYC), summing to 61 s.", "r²SCAN single point, 10 runs: from 11 s to 59 s (both of those: 14 atoms, 120 k-points, spin-polarised, light settings) on 16 vCPUs (AMD EPYC), summing to 4.5 min.", "r²SCAN relaxation, 2 runs (14 atoms): 31 s (350 k-points, 5 steps) and 33 s (150 k-points, spin-polarised, 6 steps) on 16 vCPUs (AMD EPYC).", "r²SCAN single point with band energies (14 atoms, 160 k-points, bands at 256 k-points): 20 s on 16 vCPUs (AMD EPYC).", "Together these used 99 vCPU-minutes."]}}